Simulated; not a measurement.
{"formula": "VMn4Al3", "space_group": "P4/mmm", "property": "electric field gradients and quadrupole couplings", "method": {"name": "r²SCAN", "program": "dft", "known_error": "In our tests on 74 crystals, none a known magnet or with a U, 83 quadrupole couplings lay typically 10% from the measured ones, but small ones can be far off, and in four salts with nearly degenerate d orbitals Fe's Mössbauer splittings were mostly 1.6 to 3 times too large."}, "notes": ["The gradients are for atoms at rest. Vzz is the tensor's principal value of largest size. A coupling is the size of eQVzz/h, for the isotope's tabulated quadrupole moment Q (Stone, IAEA, INDC(NDS)-0833, 2021). A site's number counts its element's sites in the structure's order.", "The gradients are those of the magnetic state, whose order, uneven filling of the orbitals or slight distortion can give a site a gradient or an asymmetry that the structure's symmetry forbids. Where it makes a site's atoms differ, the largest is given. An NQR line leaves out the hyperfine field of that order, which would split it.", "The remaining notes are on the crystal's structure and ground state.", "r²SCAN can give a metal moments that are too large, or that the real one lacks, and can choose the wrong order.", "r²SCAN's large moments on Mn made several metals' volumes over 5% too large in our tests."], "caution": "Some of these results are doubtful; see the notes after them.", "structure": {"cell": {"a": 3.082, "c": 11.82}, "sites": [["V", "1a", 0, 0, 0], ["Mn", "2h", 0.5, 0.5, 0.12], ["Mn", "2h", 0.5, 0.5, 0.3745], ["Al", "1b", 0, 0, 0.5], ["Al", "2g", 0, 0, 0.2474]], "relaxed_in": "r²SCAN", "starting_structure": "a calculated one from the Alexandria database"}, "values": {"sites": {"V": {"Vzz_1e21_V_per_m2": 1.46, "asymmetry": 0.0, "isotope": "51V", "quadrupole_coupling_size_MHz": 1.84, "highest_NQR_line_MHz": 0.395}, "Mn1": {"Vzz_1e21_V_per_m2": -1.26, "asymmetry": 0.0, "isotope": "55Mn", "quadrupole_coupling_size_MHz": 10.1, "highest_NQR_line_MHz": 3.02}, "Mn2": {"Vzz_1e21_V_per_m2": -1.72, "asymmetry": 0.0, "isotope": "55Mn", "quadrupole_coupling_size_MHz": 13.7, "highest_NQR_line_MHz": 4.11}, "Al1": {"Vzz_1e21_V_per_m2": -0.12, "asymmetry": 0.0, "Vzz_axis": "along c", "isotope": "27Al", "quadrupole_coupling_size_MHz": 0.442, "highest_NQR_line_MHz": 0.133}, "Al2": {"Vzz_1e21_V_per_m2": -0.66, "asymmetry": 0.0, "Vzz_axis": "along c (towards a neighbouring V)", "isotope": "27Al", "quadrupole_coupling_size_MHz": 2.35, "highest_NQR_line_MHz": 0.706}}}, "ground_state": {"method": "r²SCAN", "program": "dft", "energy_above_hull_meV_per_atom": 50, "magnetic_order": "ferrimagnetic"}, "notes_on_the_results": {"notes": ["At Al1, a coarser mesh of k-points changes the gradient by 7%.", "By Löwdin's projections, Al1's p orbital along the axis of Vzz holds 0.86 electrons, and the two across it 0.86 each on average; Al2's p orbital along the axis of Vzz holds 0.95 electrons, and the two across it 0.87 each on average. These counts move charge from anions to cations, so they compare only between sites with like neighbours, and to about 0.03 electron. In our tests an imbalance of under 0.2 electron followed the gradient poorly.", "At V, Mn1 and Mn2, a coarser mesh of k-points may change the gradient by up to a quarter, or by 0.04 × 10²¹ V/m² where it is small."]}, "run_times": {"this_property": ["r²SCAN single point with electric field gradients, 2 runs (8 atoms, spin-polarised): 25 s (1,734 k-points) and 49 s (3,380 k-points) on 16 vCPUs (AMD EPYC).", "r²SCAN single point (8 atoms, 768 k-points, spin-polarised): 41 s on 4 vCPUs (AMD EPYC).", "Together these used 22 vCPU-minutes."]}}